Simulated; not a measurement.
{"formula": "HfTiMnRh", "space_group": "P4mm", "property": "electric field gradients and quadrupole couplings", "method": {"name": "r²SCAN", "program": "dft", "known_error": "In our tests on 74 crystals, 83 quadrupole couplings of various elements lay typically 10% from the measured ones, and within 25% four times in five, though small ones can be far off."}, "notes": ["The gradients are for atoms at rest. Vzz is the tensor's principal value of largest size. A coupling is the size of eQVzz/h, for the isotope's tabulated quadrupole moment Q (Stone, IAEA, INDC(NDS)-0833, 2021).", "Spin–orbit coupling is left out, which can move the gradients at and beside Hf. In our tests it moved some heavy elements' by next to nothing, and Bi's in Bi₂Se₃ by over half."], "caution": "Some of these results are doubtful; see the notes after them.", "structure": {"cell": {"a": 3.102, "c": 6.248}, "sites": [["Hf", "1a", 0, 0, 0], ["Ti", "1a", 0, 0, 0.4725], ["Mn", "1b", 0.5, 0.5, 0.2517], ["Rh", "1b", 0.5, 0.5, 0.7274]], "relaxed_in": "r²SCAN", "starting_structure": "a calculated one from the Alexandria database"}, "values": {"sites": {"Hf": {"Vzz_1e21_V_per_m2": -1.8, "asymmetry": 0.0, "isotope": "177Hf", "quadrupole_coupling_size_MHz": 146, "highest_NQR_line_MHz": 31.4}, "Ti": {"Vzz_1e21_V_per_m2": -0.11, "asymmetry": 0.0, "isotope": "49Ti", "quadrupole_coupling_size_MHz": 0.676, "highest_NQR_line_MHz": 0.145}, "Mn": {"Vzz_1e21_V_per_m2": 2.26, "asymmetry": 0.0, "Vzz_axis": "along c", "isotope": "55Mn", "quadrupole_coupling_size_MHz": 18.0, "highest_NQR_line_MHz": 5.41}, "Rh": {"Vzz_1e21_V_per_m2": -4.28, "asymmetry": 0.0}}}, "ground_state": {"method": "r²SCAN", "program": "dft", "energy_above_hull_meV_per_atom": 31, "magnetic_order": "none"}, "notes_on_the_results": {"notes": ["By Löwdin's projections, Mn's d orbitals hold 6.03 electrons, and dxy + dx²−y² − (dxz + dyz)/2 − dz² is −0.05, with z along the axis of Vzz. These counts move charge from anions to cations, so they compare only between sites with like neighbours, and to about 0.03 electron. A positive imbalance makes Vzz more positive, but uneven p orbitals, which aren't counted, often outweigh it.", "At Hf, Ti and Rh, a coarser mesh of k-points may change the gradient by up to a quarter, or by 0.04 × 10²¹ V/m² where it is small."]}, "run_times": {"this_property": ["r²SCAN single point with electric field gradients (4 atoms, 16,224 k-points): 20 s on 16 vCPUs (AMD EPYC).", "r²SCAN single point with electric field gradients (4 atoms, 6,084 k-points): 29 s on 4 vCPUs (AMD EPYC).", "r²SCAN single point (4 atoms, 3,388 k-points): 27 s on 4 vCPUs (AMD EPYC).", "Together these used 9.1 vCPU-minutes."]}}